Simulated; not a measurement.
{"formula": "Ba2Pd4GaSn", "space_group": "P-3m1", "property": "orbital make-up of the electronic states", "method": {"name": "r²SCAN, with Löwdin's projections of the states", "program": "our DFT code", "known_error": "In our tests on 61 crystals, our DFT code and VASP agreed within 0.05 eV on a centre and 1 point on a share nine times in ten, but another choice of orbitals often changes a share by 10 to 60% of itself, and typically moves a centre by 0.1 eV, or by 0.3 for an early metal's d and 0.7 for a metal's p."}, "notes": ["Our DFT code projects the states on free atoms' orbitals, made orthogonal by Löwdin's method, and our own script averages over energy, so counts and shares are approximate.", "A shell's centre is the mean energy of the middle 80% of its filled states, over all its element's atoms, and its marks are the means around their 10% and 90% points. Its count includes its share of the bonds, so a formally empty shell has one too.", "Energies are from the Fermi level, and states are counted down to −12 eV, or −17 for Ba 5p, Ga 4s, Ga 4p, Sn 5s and Sn 5p. A shell may have gaps between its marks, so its centre is a mean and needn't be a level. Weight in a distant band can pull a mark far out, and the centre too.", "Densities of states are of both spins, and are converged to about 5%, except beside narrow peaks and in dips. Those at the Fermi level are averaged over about 0.1 eV, so beside a steep edge they take in its tail.", "The rest of the states lies in shells that aren't named, such as most elements' outer s, or in no orbital, as between the atoms. Most metals' empty p shells aren't projected on, so their neighbours' counts and shares take in part of that weight.", "The empty d shell of Ba is projected on for the shares, and not for the counts.", "The d shell of Ba is wide enough to take in part of the neighbours' states, so its weight at the Fermi level can be too high.", "These states are calculated without spin–orbit coupling, which would split Ba 5p and Sn 5p."], "values": {"filled_shells": {"Ba 5p": {"electrons_per_atom": 6.0, "centre_eV": -13.88, "lower_mark_eV": -14.0, "upper_mark_eV": -13.7}, "Pd 4d": {"electrons_per_atom": 9.5, "centre_eV": -3.0, "lower_mark_eV": -4.4, "upper_mark_eV": -1.8}, "Ga 4s": {"electrons_per_atom": 1.4, "centre_eV": -6.47, "lower_mark_eV": -7.6, "upper_mark_eV": -1.9}, "Ga 4p": {"electrons_per_atom": 2.3, "centre_eV": -2.53, "lower_mark_eV": -4.8, "upper_mark_eV": -0.3}, "Sn 5s": {"electrons_per_atom": 1.5, "centre_eV": -7.84, "lower_mark_eV": -8.9, "upper_mark_eV": -2.3}, "Sn 5p": {"electrons_per_atom": 3.1, "centre_eV": -2.84, "lower_mark_eV": -5.1, "upper_mark_eV": -0.3}}, "states_at_the_fermi_level_per_eV_per_atom": 0.52, "mean_states_per_eV_per_atom_in_ranges_from_the_fermi_level": {"−1.5 to 0 eV": 0.42, "−0.3 to 0 eV": 0.47, "0 to 0.3 eV": 0.52, "0 to 1.5 eV": 0.58}, "shares_at_the_fermi_level_percent": {"Pd 4d": 24, "Ba 5d": 22, "Sn 5p": 20, "Ga 4p": 15, "Ga 4s": 1, "Sn 5s": 1, "the rest": 17}, "states_at_the_fermi_level_per_eV_per_atom_of_its_element": {"Ba 5d": 0.45, "Pd 4d": 0.25, "Ga 4s": 0.061, "Ga 4p": 0.62, "Sn 5s": 0.041, "Sn 5p": 0.83}}, "structure": {"cell": {"a": 4.537, "c": 11.197}, "sites": [["Ba", "2d", "1/3", "2/3", 0.2459], ["Pd", "2d", "1/3", "2/3", 0.5468], ["Pd", "2d", "1/3", "2/3", 0.9615], ["Ga", "1a", 0, 0, 0], ["Sn", "1b", 0, 0, 0.5]], "relaxed_in": "r²SCAN", "starting_structure": "a calculated one from the Open Quantum Materials Database"}, "ground_state": {"method": "r²SCAN", "program": "our DFT code", "energy_above_hull_meV_per_atom": 51, "magnetic_order": "none"}, "notes_on_the_results": {"notes": ["Within 1.5 eV of the Fermi level the density of states, per eV and atom and averaged over about 0.1 eV, is highest (0.90) at +1.40 eV. Within 1.5 eV of the Fermi level it is lowest (0.29) at −0.95 eV."]}, "run_times": {"this_property": ["Our DFT code, r²SCAN single point with density of states, 2 runs (8 atoms, 324 k-points, 1,734-point k-mesh for the density of states): 13 to 21 s each on 16 vCPUs (AMD EPYC).", "Of these, the runs added for the analysis of the shells (methods run: r²SCAN) used 3.5 vCPU-minutes.", "Of these, the runs added for the analysis of the Fermi level (methods run: r²SCAN) used 5.6 vCPU-minutes.", "A calculation may also rest on runs that weren't added for it."]}}